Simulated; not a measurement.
{"series": "Loss of an alkene from NHtBu in MMe2(NHtBu), in the gas", "what_changes": "the central atom, M", "about": "These values are gathered from the members' own records, and the series may have further members that aren't given here. A pair of members is compared in the methods that have both. The methods disagree on it if two put it in opposite orders, each by more than any stated margin, and it's otherwise too close to tell if one is within that margin. Signs are counted likewise. A percentage is null where the mean size is within the margin. Agreement between methods doesn't show that they're right.", "quantities": [{"quantity": "the reaction's enthalpy at 298 K, in kJ/mol", "methods_and_checks": ["Single points, in Gaussian bases, on PBE0-D3(BJ) structures, with shared vibrational and spin–orbit terms. CCSD(T) is in a triple-zeta basis, with MP2's correction to quadruple zeta. A member may never have been made. The check that follows covers only the members that are marked as within it. On 16 measured enthalpies of reductive elimination (of H2, CH4, SiH4 or a halogen, mostly from groups 13 and 14), ωB97M-V is off by a mean of 11 kJ/mol (3.7%), and passes the marks that were set beforehand."], "members": [{"member": "BMe2(NHtBu)", "ωB97M-V": 56.4, "PBE0-D3(BJ)": 61.3, "r²SCAN-D4": 54.0, "ωB97M(2)": 59.2, "CCSD(T)": 57.1}, {"member": "AlMe2(NHtBu)", "ωB97M-V": 56.9, "PBE0-D3(BJ)": 63.1, "r²SCAN-D4": 56.5, "ωB97M(2)": 59.7, "CCSD(T)": 56.9}, {"member": "GaMe2(NHtBu)", "ωB97M-V": 59.3, "PBE0-D3(BJ)": 65.0, "r²SCAN-D4": 59.3, "ωB97M(2)": 63.3, "CCSD(T)": 61.3}, {"member": "InMe2(NHtBu)", "ωB97M-V": 61.7, "PBE0-D3(BJ)": 67.5, "r²SCAN-D4": 62.1, "ωB97M(2)": 66.2, "CCSD(T)": 64.5}], "agreement": {"margin": 4.0, "all methods": {"on_each_member's_sign": {"agree": 4, "disagree": 0}, "on_each_pair's_order": {"agree": 2, "disagree": 0, "too_close_to_tell": 4}}, "PBE0-D3(BJ) against ωB97M-V": {"on_each_member's_sign": {"agree": 4, "disagree": 0}, "on_each_pair's_order": {"agree": 2, "disagree": 0, "too_close_to_tell": 4}, "mean_difference": 5.65, "mean_absolute_difference_as_percent_of_the_mean_size": 9.6, "mean_absolute_difference_in_changes_between_members_as_percent_of_their_mean_size": null}, "r²SCAN-D4 against ωB97M-V": {"on_each_member's_sign": {"agree": 4, "disagree": 0}, "on_each_pair's_order": {"agree": 2, "disagree": 0, "too_close_to_tell": 4}, "mean_difference": -0.6, "mean_absolute_difference_as_percent_of_the_mean_size": 1.4, "mean_absolute_difference_in_changes_between_members_as_percent_of_their_mean_size": null}, "ωB97M(2) against ωB97M-V": {"on_each_member's_sign": {"agree": 4, "disagree": 0}, "on_each_pair's_order": {"agree": 2, "disagree": 0, "too_close_to_tell": 4}, "mean_difference": 3.53, "mean_absolute_difference_as_percent_of_the_mean_size": 6.0, "mean_absolute_difference_in_changes_between_members_as_percent_of_their_mean_size": null}, "CCSD(T) against ωB97M-V": {"on_each_member's_sign": {"agree": 4, "disagree": 0}, "on_each_pair's_order": {"agree": 2, "disagree": 0, "too_close_to_tell": 4}, "mean_difference": 1.38, "mean_absolute_difference_as_percent_of_the_mean_size": 2.3, "mean_absolute_difference_in_changes_between_members_as_percent_of_their_mean_size": null}}}, {"quantity": "the saddle point's enthalpy over the separate reactants at 298 K, in kJ/mol", "methods_and_checks": ["Single points, in Gaussian bases, on PBE0-D3(BJ) structures, with shared vibrational and spin–orbit terms. CCSD(T) is in a triple-zeta basis, with MP2's correction to quadruple zeta. A member may never have been made. The check that follows covers only the members that are marked as within it. A check on 9 measured activation energies (of β-hydride elimination from alkyls of B, Al and Ga, and of the decay of SiH4, Si2H6 and GeH4) missed its marks, as only 5 gave a saddle in PBE0. With ωB97M-V added for such saddles, 9 of the same cases give one, and ωB97M-V is off by a mean of 10 kJ/mol (6.3%), and most on Si2H6, whose saddle lies under its products. Its changes between like molecules are 83% off, and too few are clear for a verdict."], "members": [{"member": "BMe2(NHtBu)", "ωB97M-V": 334.1, "PBE0-D3(BJ)": 323.4, "r²SCAN-D4": 305.2, "ωB97M(2)": 339.6, "CCSD(T)": 341.5}, {"member": "AlMe2(NHtBu)", "ωB97M-V": 297.5, "PBE0-D3(BJ)": 288.7, "r²SCAN-D4": 288.5, "ωB97M(2)": 304.0, "CCSD(T)": 304.4}, {"member": "GaMe2(NHtBu)", "ωB97M-V": 291.4, "PBE0-D3(BJ)": 281.2, "r²SCAN-D4": 278.3, "ωB97M(2)": 297.1, "CCSD(T)": 296.4}, {"member": "InMe2(NHtBu)", "ωB97M-V": 268.7, "PBE0-D3(BJ)": 260.4, "r²SCAN-D4": 258.2, "ωB97M(2)": 274.3, "CCSD(T)": 272.3}], "agreement": {"margin": 4.0, "all methods": {"on_each_member's_sign": {"agree": 4, "disagree": 0}, "on_each_pair's_order": {"agree": 6, "disagree": 0}}, "PBE0-D3(BJ) against ωB97M-V": {"on_each_member's_sign": {"agree": 4, "disagree": 0}, "on_each_pair's_order": {"agree": 6, "disagree": 0}, "mean_difference": -9.5, "mean_absolute_difference_as_percent_of_the_mean_size": 3.2, "mean_absolute_difference_in_changes_between_members_as_percent_of_their_mean_size": 4.3}, "r²SCAN-D4 against ωB97M-V": {"on_each_member's_sign": {"agree": 4, "disagree": 0}, "on_each_pair's_order": {"agree": 6, "disagree": 0}, "mean_difference": -15.4, "mean_absolute_difference_as_percent_of_the_mean_size": 5.2, "mean_absolute_difference_in_changes_between_members_as_percent_of_their_mean_size": 30.8}, "ωB97M(2) against ωB97M-V": {"on_each_member's_sign": {"agree": 4, "disagree": 0}, "on_each_pair's_order": {"agree": 6, "disagree": 0}, "mean_difference": 5.83, "mean_absolute_difference_as_percent_of_the_mean_size": 2.0, "mean_absolute_difference_in_changes_between_members_as_percent_of_their_mean_size": 1.5}, "CCSD(T) against ωB97M-V": {"on_each_member's_sign": {"agree": 4, "disagree": 0}, "on_each_pair's_order": {"agree": 6, "disagree": 0}, "mean_difference": 5.72, "mean_absolute_difference_as_percent_of_the_mean_size": 1.9, "mean_absolute_difference_in_changes_between_members_as_percent_of_their_mean_size": 6.6}}}]}